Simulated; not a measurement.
{"formula": "Hf2Nb4C3S3", "space_group": "C2/c", "property": "plasma frequency and Fermi velocity", "method": {"name": "r²SCAN", "program": "The DFT code and BoltzTraP2 26.3.1", "known_error": "In our tests on 28 metals, its plasma frequencies missed the measured ones by 13% in the median and were mostly too high, most of all in the magnets Fe and FeSn, at 1.7 and 2.6 times the measured."}, "notes": ["BoltzTraP2 interpolated the bands from 1392 irreducible k-points. The sums over the Fermi surface are at 300 K, without spin–orbit coupling. The plasma frequency is Drude's, unscreened. All electrons are taken to have one mean free path λ, which isn't calculated. Correlations that make electrons heavier are left out."], "structure": {"cell": {"a": 10.059, "b": 5.831, "c": 12.073, "beta": 106.02}, "sites": [["Hf", "8f", 0.0512, 0.0843, 0.8982], ["Nb", "8f", 0.1146, 0.4219, 0.0919], ["Nb", "8f", 0.2166, 0.4152, 0.408], ["C", "4c", 0.25, 0.25, 0], ["C", "8f", 0.0808, 0.2432, 0.5], ["S", "4e", 0, 0.5753, 0.25], ["S", "8f", 0.1708, 0.0888, 0.2496]], "relaxed_in": "r²SCAN", "starting_structure": "a calculated one from the Open Quantum Materials Database"}, "values": {"plasma_frequency_eV": 3.31, "rms_fermi_velocity_1e5_m_per_s": 4.54, "resistivity_times_mean_free_path_1e-16_ohm_m2": 21.3, "lowest_plasma_frequency_eV": 2.07, "highest_plasma_frequency_eV": 3.85, "resistivity_times_mean_free_path_along_best_axis_1e-16_ohm_m2": 16.5, "resistivity_times_mean_free_path_along_worst_axis_1e-16_ohm_m2": 47.2}, "ground_state": {"method": "r²SCAN", "program": "dft", "energy_above_hull_meV_per_atom": 0, "magnetic_order": "none"}, "notes_on_the_results": {"notes": ["The plasma frequency is 3.85 eV along a, 3.70 along b and 2.07 normal to the ab plane, with a root mean square of 3.31. On their own k-mesh, these sums have 0.29 states per eV and atom at the Fermi level.", "The resistivity times λ is 16.5 × 10⁻¹⁶ Ω m² along a, 17.1 along b and 47.2 normal to the ab plane, with a harmonic mean of 21.3."]}, "run_times": {"this_property": ["r²SCAN single point with band energies, 8 runs (24 atoms, 144 k-points): from 35 s (bands at 72 k-points) to 2.6 min (bands at 320 k-points) on 16 vCPUs, summing to 14 min.", "BoltzTraP2, band interpolation and Boltzmann transport, 4 runs (24 atoms, 10 bands): from 3 s (72 irreducible k-points) to 15 s (1,392 irreducible k-points) on 4 vCPUs (AMD EPYC), summing to 28 s.", "Together these used 3.8 vCPU-hours."]}}